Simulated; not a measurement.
{"formula": "ZrCoSn", "space_group": "P-62m", "property": "altermagnetism and spin splitting", "method": {"name": "r²SCAN", "program": "dft", "known_error": "Its classing of a given order agreed with a second analysis for all 137 antiferromagnets in our tests, and r²SCAN overstated the largest splitting by 40% in the one metal that we set against photoemission (Yang et al., arXiv:2405.12575)."}, "notes": ["These values belong to the calculated collinear order, which may well not be the real one, and another order would have others.", "The remaining notes are on the crystal's structure and ground state.", "r²SCAN puts the magnetic metals Cr, Fe and Co too low in energy beside many of their compounds, so one that has been made can seem unstable, most of all where that element is among its competing phases.", "r²SCAN can give a metal moments that are too large, or that the real one lacks, and can choose the wrong order."], "values": {"is_altermagnet": true, "largest_spin_moment_within_a_sphere_μB": 1.33, "wave_type": "i", "mean_splitting_in_the_top_1_eV_of_filled_states_eV": 0.01, "mean_splitting_in_the_bottom_1_eV_of_empty_states_eV": 0.015, "largest_splitting_in_those_filled_states_eV": 0.098, "largest_spin_polarisation_of_a_current_percent": 0, "is_clearly_below_other_sorts_of_order": null, "best_other_order_less_best_altermagnet_meV_per_magnetic_atom": 30}, "structure": {"cell": {"a": 7.137, "c": 3.598}, "sites": [["Zr", "3f", 0.3945, 0, 0], ["Co", "1a", 0, 0, 0], ["Co", "2d", "1/3", "2/3", 0.5], ["Sn", "3g", 0.736, 0, 0.5]], "relaxed_in": "r²SCAN", "starting_structure": "a guess, made by putting other elements into another crystal's structure, and relaxing or resizing it with learned potentials"}, "ground_state": {"method": "r²SCAN", "program": "dft", "energy_above_hull_meV_per_atom": 20, "magnetic_order": "antiferromagnetic"}, "notes_on_the_results": {"notes": ["In the calculated order, spins are parallel out to 3.60 Å, and opposed in all of the Co2–Co2 pairs at 4.12 Å and in all at 5.47 Å. An element's sites are numbered as they come in the structure. The real crystal's pattern can be another.", "It is an altermagnet, of i-wave type. No translation or inversion takes one spin's atoms to the other's, but a twofold rotation does. So the two spins' bands are split, with a sign that changes across six surfaces through Γ. Of the orders that were searched, the best that isn't an altermagnet lies 30 meV per magnetic atom higher. That compares the best order of each sort on the structure and k-points of the search's rougher runs, and so leaves out what each gains by relaxing. An order that alternates from cell to cell is no altermagnet. For each of the 3 distinct ways to double the cell, the one that is most like this order was also run, with no atom moved from this order's own relaxed structure. The lowest of those, which alternates across the (100) planes, lies 32 meV per magnetic atom higher. The energy that is given for the best other order counts the lowest of the doubled cells too.", "The splittings leave out spin–orbit coupling, and are between each band and the same band of the other spin at its k-point. A mean splitting is over a mesh of 1,009 k-points that is skewed to keep off the planes where symmetry allows no splitting. The largest splitting found in the top 1 eV of the filled states is 0.098 eV, between −0.79 and −0.69 eV from the Fermi level, at a point near k = (0.3, 0.09, 0.41). Bands are paired in order of energy, which understates a splitting where they cross. By its symmetry, a current is unpolarised in every direction. Here k is in the reciprocal axes of the conventional cell.", "The remaining notes are on the crystal's structure and ground state.", "The crystal's relaxation began in space group P-62c with 18 atoms in the primitive cell, and ended within 0.03 Å of the higher symmetry of space group P-62m."]}, "run_times": {"this_property": ["r²SCAN single point with band energies (9 atoms, 686 k-points, bands at 504 k-points, spin-polarised): 57 s on 16 vCPUs (Intel Xeon).", "r²SCAN single point (9 atoms, 432 k-points, spin-polarised): 82 s on 4 vCPUs (Intel Xeon).", "r²SCAN single point, 3 runs (18 atoms, spin-polarised): from 14 s (6×6×6 k-mesh) to 93 s (216 k-points) on 16 vCPUs, summing to 2.2 min.", "Together these used 55 vCPU-minutes."]}}